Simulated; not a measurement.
{"formula": "BaMg2ZnIn", "space_group": "I4mm", "property": "relaxed structure and formation energy", "method": {"name": "r²SCAN", "program": "dft", "known_error": "On alloys and other crystals with few anions or none in our tests, it missed measured formation enthalpies by 0.05 eV per atom and volumes by 1.5% on average. Its competing phases and elements may have used any of our builds. Put on one zero, their energies agreed within 0.13 meV per atom in nine of ten, but about one magnetic run in fifty ended in another state."}, "notes": ["A learned potential took the relaxation's first steps, and DFT finished it. No distortion of lower symmetry was looked for, except any that an order of spins or orbitals brings, so the crystal may be unstable against one.", "The hull is built from a list of measured and predicted phases of these elements, in the same method. Most of those were relaxed by a learned potential and then loosely by DFT, which in a few left the potential's cell as it was.", "The states at the Fermi level are averaged over about 0.1 eV.", "Our list of phases has no other structure of this formula, so none was compared."], "structure": {"cell": {"a": 4.866, "c": 11.832}, "sites": [["Ba", "2a", 0, 0, 0], ["Mg", "4b", 0, 0.5, 0.2467], ["Zn", "2a", 0, 0, 0.6193], ["In", "2a", 0, 0, 0.3893]], "relaxed_in": "r²SCAN", "before_relaxation": {"source": "a calculated one from the Open Quantum Materials Database", "space_group": "I4mm", "cell": {"a": 4.816, "c": 12.229}, "sites": [["Ba", "2a", 0, 0, 0], ["Mg", "4b", 0, 0.5, 0.2425], ["Zn", "2a", 0, 0, 0.614], ["In", "2a", 0, 0, 0.387]]}}, "values": {"formation_energy_eV_per_atom": -0.279, "energy_above_hull_meV_per_atom": 40, "cohesive_energy_eV_per_atom": 2.14, "band_gap_eV": 0.0, "states_at_fermi_level_per_eV_per_atom": 0.61, "unenhanced_sommerfeld_coefficient_mJ_per_K2_per_mol_of_atoms": 1.44, "density_g_per_cm3": 4.34, "volume_Å3_per_atom": 28.01, "magnetic_order": "none", "dimensions_of_bonding": 3, "is_polar": true, "nearest_neighbours_Å": {"Zn–In": 2.72, "Mg–Zn": 2.86, "Ba–In": 3.68}, "neighbours": {"Ba": "4 In at 3.68 Å, 4 Zn at 3.72 Å and 8 Mg (4 at 3.80 and 4 at 3.86 Å)", "Mg": "2 Zn at 2.86 Å, 2 In at 2.96 Å, 4 Mg at 3.44 Å and 4 Ba (2 at 3.80 and 2 at 3.86 Å) [distorted cuboctahedron]", "Zn": "1 In at 2.72 Å, 4 Mg at 2.86 Å and 4 Ba at 3.72 Å", "In": "1 Zn at 2.72 Å, 4 Mg at 2.96 Å and 4 Ba at 3.68 Å"}, "lowest_mixture_of_other_formulas": [{"formula": "BaMgIn", "space_group": "P4/nmm", "share_of_atoms": 0.403, "formation_energy_eV_per_atom": -0.439, "structure_is_from": "Alexandria"}, {"formula": "BaMg4Zn9", "space_group": "I4/mcm", "share_of_atoms": 0.269, "formation_energy_eV_per_atom": -0.204, "structure_is_by_analogy": true}, {"formula": "BaMg2In2", "space_group": "I4/mmm", "share_of_atoms": 0.164, "formation_energy_eV_per_atom": -0.421, "structure_is_from": "the Materials Project"}, {"formula": "BaMg9Zn2", "space_group": "I4_1/amd", "share_of_atoms": 0.164, "formation_energy_eV_per_atom": -0.113, "structure_is_from": "Alexandria"}], "energy_above_that_mixture_meV_per_atom": 40}, "notes_on_the_results": {"notes": ["The formation energy is relative to bcc Ba, hcp Mg, hcp Zn and tetragonal In.", "No moments survive from a start with parallel spins."]}, "run_times": {"relaxation_and_ground_state": ["The learned potential PET-MAD, first guess at the structure, which DFT may not use (5 atoms): 14 s on 4 vCPUs (AMD EPYC).", "r²SCAN single point, 4 runs (5 atoms): from 8 s (243 k-points, light settings) to 14 s (600 k-points) on 4 vCPUs (AMD EPYC), summing to 46 s.", "r²SCAN relaxation (5 atoms, 256 k-points, 7 steps): 25 s on 4 vCPUs (AMD EPYC).", "r²SCAN single point with band energies (5 atoms, 400 k-points, bands at 153 k-points): 19 s on 4 vCPUs (AMD EPYC).", "Together these used 6.9 vCPU-minutes."]}}